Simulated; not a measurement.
{"formula": "CaScNi4", "space_group": "F-43m", "property": "relaxed structure and formation energy", "method": {"name": "r²SCAN", "program": "dft", "known_error": "On alloys and other crystals with few anions or none in our tests, it missed measured formation enthalpies by 0.05 eV per atom and volumes by 1.5% on average. Its competing phases and elements may have used any of our builds. Put on one zero, their energies agreed within 0.13 meV per atom in nine of ten, but about one magnetic run in fifty ended in another state."}, "notes": ["A learned potential took the relaxation's first steps, and DFT finished it. No distortion of lower symmetry was looked for, except any that an order of spins or orbitals brings, so the crystal may be unstable against one.", "The hull is built from a list of measured and predicted phases of these elements, in the same method. Most of those were relaxed by a learned potential and then loosely by DFT, which in a few left the potential's cell as it was.", "In our tests the cohesive energies of 22 transition metals missed by 0.4 eV per atom on average, and a compound carries its elements' errors in proportion.", "The states at the Fermi level are averaged over about 0.1 eV.", "The formation energy is relative to fcc Ca, hcp Sc (ferromagnetic in r²SCAN, unlike the real metal; the moments lower that metal by about 40 meV per Sc atom) and ferromagnetic fcc Ni.", "Our list of phases has no other structure of this formula, so none was compared."], "values": {"formation_energy_eV_per_atom": -0.263, "energy_above_hull_meV_per_atom": 44, "cohesive_energy_eV_per_atom": 4.38, "band_gap_eV": 0.0, "states_at_fermi_level_per_eV_per_atom": 1.01, "unenhanced_sommerfeld_coefficient_mJ_per_K2_per_mol_of_atoms": 2.37, "density_g_per_cm3": 6.26, "volume_Å3_per_atom": 14.13, "magnetic_order": "none", "dimensions_of_bonding": 3, "is_polar": false, "nearest_neighbours_Å": {"Ni–Ni": 2.46, "Ca–Ni": 2.89, "Sc–Ni": 2.89}, "neighbours": {"Ca": "12 Ni at 2.89 Å and 4 Sc at 3.02 Å", "Sc": "12 Ni at 2.89 Å and 4 Ca at 3.02 Å", "Ni": "6 Ni (3 at 2.46 and 3 at 2.48 Å), 3 Sc at 2.89 Å and 3 Ca at 2.89 Å [icosahedron]"}, "lowest_mixture_of_other_formulas": [{"formula": "CaSc2Ni9", "space_group": "R-3m", "share_of_atoms": 0.5, "formation_energy_eV_per_atom": -0.313, "structure_is_from": "OQMD"}, {"formula": "CaNi", "space_group": "R-3m", "share_of_atoms": 0.25, "formation_energy_eV_per_atom": -0.114, "structure_is_from": "Alexandria"}, {"formula": "ScNi2", "space_group": "Fd-3m", "share_of_atoms": 0.25, "formation_energy_eV_per_atom": -0.488, "structure_is_from": "the Materials Project"}], "energy_above_that_mixture_meV_per_atom": 44}, "structure": {"cell": {"a": 6.974}, "sites": [["Ca", "4a", 0, 0, 0], ["Sc", "4c", 0.25, 0.25, 0.25], ["Ni", "16e", 0.6245, 0.6245, 0.6245]], "relaxed_in": "r²SCAN", "before_relaxation": {"source": "a calculated one from the Alexandria database", "space_group": "F-43m", "cell": {"a": 7.045}, "sites": [["Ca", "4a", 0, 0, 0], ["Sc", "4c", 0.25, 0.25, 0.25], ["Ni", "16e", 0.6245, 0.6245, 0.6245]]}}, "notes_on_the_results": {"notes": ["No lower state came from starting with parallel or opposed spins. The first, coarse run had moments, which died in the relaxation."]}, "run_times": {"relaxation_and_ground_state": ["The learned potential PET-OMat, first guess at the structure, which DFT may not use (6 atoms): 10 s on 4 vCPUs (AMD EPYC).", "r²SCAN single point, 19 runs: from 5 s (6 atoms, 7×7×7 k-mesh, light settings) to 42 s (12 atoms, 216 k-points, spin-polarised, light settings) on 4 vCPUs (AMD EPYC), summing to 5.0 min.", "r²SCAN relaxation, 2 runs (6 atoms, 432 k-points, spin-polarised): 17 s (5 steps) and 18 s (4 steps) on 4 vCPUs (AMD EPYC).", "r²SCAN single point with band energies (6 atoms, 8×8×8 k-mesh, bands at 96 k-points): 13 s on 4 vCPUs (AMD EPYC).", "Together these used 24 vCPU-minutes."]}}